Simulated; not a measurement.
{"formula": "BaMgAuAl2", "space_group": "Imm2", "property": "Bader charges", "method": {"name": "r²SCAN, with Bader's analysis of the density", "program": "our DFT code", "known_error": "In our tests on over 100 crystals, our DFT code's and VASP's mean charges of an element differed by 0.01 e in the median, and by about 0.3 e at most, in perchlorates, where our DFT code's match a calculation with all the electrons."}, "notes": ["Sites are numbered by element in the order of the structure's list, and are given only where an element's atoms differ by 0.05 e or more.", "A Bader charge is not an oxidation state: in a salt it's usually smaller, and in an alloy it also counts how the atoms share the space.", "Our own script averages the atoms' charges, and gives any maximum of the density on a bond between two like atoms of a non-metal or metalloid to those atoms.", "Electrons between the atoms, as in an electride, count as an atom's unless the density has a maximum there.", "The values leave out spin–orbit coupling."], "structure": {"cell": {"a": 4.568, "b": 4.679, "c": 11.4}, "sites": [["Ba", "2a", 0, 0, 0], ["Mg", "2b", 0, 0.5, 0.249], ["Au", "2a", 0, 0, 0.6204], ["Al", "2a", 0, 0, 0.3891], ["Al", "2b", 0, 0.5, 0.749]], "relaxed_in": "r²SCAN", "starting_structure": "a calculated one from the Alexandria database"}, "values": {"mean_charges_e": {"Ba": 1.21, "Mg": 1.43, "Au": -2.28, "Al": -0.18}, "charges_of_unlike_sites_e": {"Al1": -0.68, "Al2": 0.32}, "mean_basin_volumes_Å3": {"Ba": 27.0, "Mg": 7.9, "Au": 38.4, "Al": 24.2}}, "ground_state": {"method": "r²SCAN", "program": "our DFT code", "energy_above_hull_meV_per_atom": 40, "magnetic_order": "none"}, "run_times": {"this_property": ["Our DFT code, r²SCAN single point with Bader charges (5 atoms, 864 k-points): 26 s on 4 vCPUs (AMD EPYC)."]}}